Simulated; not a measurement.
{"formula": "K2LiAlP2", "space_group": "Ibam", "property": "effective masses", "method": {"name": "r²SCAN without spin–orbit coupling or phonons, as the bare bands' conductivity masses, averaged over each edge's carriers at 300 K", "program": "The DFT code and BoltzTraP2 26.3.1", "known_error": "In our tests against HSE06 with spin–orbit coupling, r²SCAN's mean masses were 8% off for the electrons of 12 semiconductors and 13% off for the holes of nine, which were mostly too light."}, "notes": ["A carrier's mass is the harmonic mean over directions.", "The distance to the next band is the least at one k-point, among the states within 0.1 eV of the edge.", "Coordinates of k are in the reciprocal axes of the conventional cell.", "The remaining notes are on the crystal's structure and ground state.", "The gap in r²SCAN is typically 20 to 30% too narrow, by our tests."], "values": {"electron_mass_mₑ": 0.59, "electron_masses_by_direction_mₑ": {"along c": 0.45, "along b": 0.67, "along a": 0.7}, "electron_density_of_states_mass_mₑ": 0.92, "effective_density_of_conduction_states_at_300_K_per_cm3": 2.2e+19, "conduction_bottom_at": "near k = (0, 1, 0.34)", "distance_to_the_next_conduction_band_eV": 0.67, "hole_mass_mₑ": 1.7, "hole_masses_by_direction_mₑ": {"along c": 1.0, "along a": 1.3, "along b": 32}, "hole_density_of_states_mass_mₑ": 3.3, "effective_density_of_valence_states_at_300_K_per_cm3": 1.5e+20, "valence_top_at": "near k = (0.47, 0, 0)", "distance_to_the_next_valence_band_eV": 0.46}, "structure": {"cell": {"a": 6.145, "b": 14.741, "c": 6.092}, "sites": [["K", "8j", 0.2265, 0.1741, 0], ["Li", "4a", 0, 0, 0.25], ["Al", "4b", 0.5, 0, 0.25], ["P", "8j", 0.2207, 0.4114, 0]], "relaxed_in": "r²SCAN", "starting_structure": "a calculated one from the Materials Project"}, "ground_state": {"method": "r²SCAN", "program": "dft", "energy_above_hull_meV_per_atom": 0, "magnetic_order": "none"}, "run_times": {"this_property": ["r²SCAN single point with band energies, 2 runs (12 atoms, 32 k-points): 8 s (bands at 48 k-points) and 11 s (bands at 40 k-points) on 4 vCPUs (AMD EPYC).", "r²SCAN single point with band energies, 4 runs (12 atoms, 32 k-points): from 10 s to 18 s (both of those: bands at 320 k-points) on 16 vCPUs, summing to 53 s.", "BoltzTraP2, band interpolation and Boltzmann transport (12 atoms, 5 bands, 550 irreducible k-points): 15 s on 4 vCPUs (Intel Xeon).", "Together these used 16 vCPU-minutes."]}}